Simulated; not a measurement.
{"formula": "ZnFeTi(PO4)3", "space_group": "R3c", "property": "lattice thermal conductivity", "of": {"temperature_K": 600}, "method": {"name": "the phonons' Boltzmann equation with three-phonon, four-phonon and isotope scattering but none by spins, and wave-like tunnelling between branches, on forces from r²SCAN+U", "program": "The DFT code, phono3py 4.13 and FourPhonon 1.3, with our own scripts for the force constants", "known_error": "In our tests near 300 K, some in PBEsol, crystals that were too anharmonic for this method or had imaginary modes came out at 0.3 to 4 times the measured value."}, "notes": ["The crystal is taken as perfectly ordered, and any mixing of its elements on one kind of site, as in a solid solution, would usually lower the conductivity, and greatly if their masses differ widely.", "The forces are those of the antiferromagnetic state that was calculated, at 0 K. Heat that the spins carry is left out, and so is their scattering of phonons. That scattering would lower the lattice's part, above all where the spins are disordered. In our test at 300 K, MnF₂, MnO and MnTe, and NiO and Fe₂O₃ with a U, came out at 0.7 to 1.4 times their measured conductivities, but Cr₂O₃ at 3.4 times.", "An element's sites are numbered in the order in which the structure lists them.", "Wavevectors q are in the reciprocal axes of the conventional cell.", "The remaining notes are on the crystal's structure and ground state.", "In our tests on oxides, the gap in r²SCAN with a U missed measured ones by 0.5 eV on average, and was about as often too wide as too narrow.", "r²SCAN+U can choose the wrong magnetic order, or give one to a crystal that really has none."], "caution": "Some of these results are doubtful; see the notes after them.", "structure": {"cell": {"a": 8.553, "c": 20.529}, "sites": [["Zn", "6a", 0, 0, -0.0002], ["Fe", "6a", 0, 0, 0.1417], ["Ti", "6a", 0, 0, 0.3533], ["P", "18b", 0.0386, 0.3708, 0.4131], ["O", "18b", 0.0029, 0.1912, 0.8076], ["O", "18b", 0.0179, 0.1811, 0.4222], ["O", "18b", 0.1437, 0.4635, 0.3527], ["O", "18b", 0.1664, 0.4828, 0.7396]], "relaxed_in": "r²SCAN+U (U = 2.5 eV on Fe and 1.4 eV on Ti)", "starting_structure": "a calculated one from the Materials Project"}, "values": {"conductivity_W_per_m_K": null}, "ground_state": {"method": "r²SCAN+U", "program": "dft", "energy_above_hull_meV_per_atom": 9, "magnetic_order": "antiferromagnetic"}, "notes_on_the_results": {"notes": ["The conductivity isn't settled, since at 600 K the calculated widths of its phonons are on average 8.8% of their frequencies, and we trust this perturbation theory only up to 8%. Without four-phonon scattering, whose calculated rates are unsure once they are so high, the mean width would be 5.8%. The fitted force constants give no imaginary phonon.", "The solution itself came to 1.50 W/(m K), as a mean over directions. That and the figures below may be far off, and count as no values. In our tests, crystals that were too anharmonic mostly came out at 0.4 to 0.9 times their measured conductivities, but CuI at 4 times. The force constants were fitted to the forces in 48 randomly displaced supercells, with Born charges found by perturbation theory with PBEsol+U, on the crystal as relaxed in that, with a U of 3.5 eV on Fe.", "By direction, the solution came to 1.60 W/(m K) in the plane of a and b, and 1.29 along c.", "The heat capacity is 2.97 MJ/(m³ K). In displacements as large as classical thermal motion's, the cubic forces are 18% of the harmonic ones. The strongest bonds set that figure, which says little of a loosely held atom. Over all the modes, most of which carry little heat, the phonons' widths are on average 8.8% of their frequencies, and would be 5.8% without four-phonon scattering. Four-phonon collisions make 27% of the scattering of those that carry the heat.", "Half of the heat is carried by phonons below 59 cm⁻¹, and nine tenths below 409, in a spectrum that reaches 1256 and whose widest gap runs from 684 to 916. Half is carried by free paths of over 3.1 nm, in modes that hold 0.40% of the heat capacity. Half is carried by phonons that are faster than 3.1 km/s, and half by those that live longer than 0.78 ps. These medians follow whichever modes still carry the heat, so more scattering can raise them.", "By frequency, in steps of 100 cm⁻¹ from zero, the shares of the heat are 60, 20, 6, 4, 3, 2, 1, 0, 0 and 1%, with 4% above 1000. By branch, counted from the lowest at each wavevector, the first 6 carry 18, 34, 6, 1, 1 and 0%, and the other 102 together 40%.", "These are the 8 modes with the largest shares of the heat on this mesh of 225 wavevectors, each with its number of equivalent wavevectors, its frequency, speed and lifetime, and their joint share: branch 2 at q = (1/5, 0, 0), ×6, 39 cm⁻¹, 4.2 km/s, 9.0 ps, 15.7%; branch 2 at q = (0, 1/5, 1/3), ×6, 43 cm⁻¹, 4.2 km/s, 4.2 ps, 5.7%; branch 1 at q = (0, 1/5, 1/3), ×6, 42 cm⁻¹, 3.8 km/s, 4.3 ps, 4.9%; branch 2 at q = (1/5, 0, 1/3), ×6, 44 cm⁻¹, 3.9 km/s, 4.0 ps, 4.8%; branch 1 at q = (1/5, 0, 1/3), ×6, 43 cm⁻¹, 4.1 km/s, 3.3 ps, 4.3%; branch 2 at q = (1/5, 0, 2/3), ×6, 59 cm⁻¹, 3.6 km/s, 3.0 ps, 2.4%; branch 1 at q = (1/5, 0, 0), ×6, 30 cm⁻¹, 2.8 km/s, 2.6 ps, 2.0%; branch 3 at q = (1/5, 0, 0), ×6, 71 cm⁻¹, 5.8 km/s, 0.60 ps, 2.0%. The modes nearest Γ also stand for the longer waves that the mesh misses, so their shares, and those of the lowest frequencies, depend on the mesh. The four-phonon rates are sampled at random, so the lifetime and share of a mode that is scattered mostly that way can be far off.", "It would be 20% higher without four-phonon scattering, the same with one isotope of each element, and the same by relaxation times. Tunnelling between modes gives 64% of it, or 0.96 W/(m K), which is left out of the shares of the heat above. Our own correction for the longest sound waves, which phono3py's mesh samples poorly, gives 6% of the conductivity. In grains of 100 nm, whose walls scatter every phonon, it is 1.44 W/(m K), or 96% as much. That includes 0.96 W/(m K) of tunnelling, which was calculated again with the walls' scattering added to the modes' widths. Of the heat in those grains, tunnelling aside, half is carried below 71 cm⁻¹ and nine tenths below 429, and the lowest three branches carry 53%. With tunnelling, the conductivity within such a grain is 1.53 W/(m K) along a, 1.53 along b and 1.25 along c. Tunnelling isn't calculated again for the mean values without four-phonon scattering and with one isotope of each element, but is held at 0.96 W/(m K).", "By the fitted force constants, the lowest optical mode at Γ is 85 cm⁻¹, moving the atoms mostly perpendicular to c, with 82% of its kinetic energy on Zn and 11% on O; and the lowest mode of the waves that double the cell, at q = (1/2, 0, 1/2), is 58 cm⁻¹, with 50% of its kinetic energy on O (18% on O3 and 12% on O1), 20% on Zn and 15% on P. A mode can be low because its atoms are heavy, so these shares needn't show which atom is held most loosely.", "At 600 K its phonons are strongly damped. Heat then also shifts their frequencies, which is left out, and can change the value by a third or more.", "A separate calculation of its harmonic spectrum, by frozen waves, found no imaginary mode at its own wavevectors."]}, "run_times": {"this_property": ["Drawing of randomly displaced supercells: 3 s on 4 vCPUs (AMD EPYC).", "r²SCAN+U single point, 52 runs (spin-polarised): from 11 s (108 atoms, 2 k-points) to 2.3 min (180 atoms, 4 k-points) on 16 vCPUs, summing to 43 min.", "PBEsol+U single point (36 atoms, 3×3×3 k-mesh, spin-polarised): 34 s on 4 vCPUs (AMD EPYC).", "PBEsol+U single point (36 atoms, 108 k-points, spin-polarised): 34 s on 16 vCPUs (AMD EPYC).", "PBEsol+U relaxation (36 atoms, 3×3×3 k-mesh, spin-polarised, 6 steps): 19 s on 16 vCPUs (AMD EPYC).", "PBEsol+U single point with band energies, 2 runs (36 atoms, 108 k-points, spin-polarised): 32 s (bands at 3 k-points) and 54 s (bands at 43 k-points) on 16 vCPUs (AMD EPYC).", "PBEsol+U DFPT permittivity and Born charges with their ground state (36 atoms, 50 k-points, further k-points of its own for the field's response, spin-polarised): 44 s on 16 vCPUs (AMD EPYC).", "phono3py and FourPhonon, phonon Boltzmann transport with three-phonon scattering and randomly sampled four-phonon processes, after a fit of force constants to given forces (36 atoms, 225 three-phonon q-points): 9.8 min on 16 vCPUs (AMD EPYC).", "Together these used 15 vCPU-hours."]}}